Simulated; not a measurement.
{"formula": "La2Pd4Ga3Bi", "space_group": "P-4m2", "property": "optical response and colour of a metal", "method": {"name": "r²SCAN", "program": "dft", "known_error": "In our tests on 21 metals, its reflectance near 633 nm missed the measured one by 4 percentage points in the median, but by 19 to 28 in copper, TiN and AuAl₂, and in an earlier test by 38 in VN."}, "notes": ["The spectrum is that of independent particles, without local fields or spin–orbit coupling. The free electrons' damping isn't calculated, but taken as 0.1 eV. The transitions between bands are smeared by 0.1 eV, and their lifetimes, which would smooth peaks and dips, are left out.", "A reflectance is a flat surface's at normal incidence, and the colour is that of its mirror reflection in daylight. They and ε are means over polarisations. The film is free-standing and has that mean ε, and the sunlight is AM1.5G. The sphere is far smaller than the wavelength, and a value for a range is a mean over photon energy.", "r²SCAN misplaces the f levels of La, so the transitions from or to them are unreliable.", "The lowest plasmon is taken as the first energy at which ε₁ rises through zero with an ε₂ under 2, or under 5 if that zero is sharp. The strongest peak of energy loss can lie far higher. Over 8 eV ε₁ often grazes zero, so the plasmon can be many eV wide, and another zero could have counted. Its energy hasn't been tested against measurement."], "structure": {"cell": {"a": 4.484, "c": 10.409}, "sites": [["La", "2g", 0, 0.5, 0.2387], ["Pd", "1a", 0, 0, 0], ["Pd", "1b", 0.5, 0.5, 0], ["Pd", "2g", 0, 0.5, 0.6507], ["Ga", "1c", 0.5, 0.5, 0.5], ["Ga", "2g", 0, 0.5, 0.8877], ["Bi", "1d", 0, 0, 0.5]], "relaxed_in": "r²SCAN", "starting_structure": "a calculated one from the Alexandria database"}, "values": {"unscreened_plasma_energy_of_free_electrons_eV": 3.95, "least_unscreened_plasma_energy_over_polarisations_eV": 2.12, "polarisation_of_plasmon_and_onset": "across c", "lowest_plasmon_eV": 12.51, "interband_onset_eV": null, "reflectance_percent": {"450 nm": 40, "550 nm": 59, "633 nm": 64, "650 nm": 64}, "permittivity_at_633_nm": {"ε1": -9.5, "ε2": 14}, "interband_ε2": {"0.5 eV": 79, "0.75 eV": 61, "1 eV": 37, "1.25 eV": 29, "1.5 eV": 25, "2 eV": 13, "3 eV": 8.2, "5 eV": 7.7}, "plasmonic_quality_−ε1/ε2_at_633_nm": 0.67, "colour_CIELAB": {"L*": 81, "a*": -2, "b*": 18, "C*": 18}, "sunlight_absorbed_by_an_opaque_piece_percent": 37, "daylight_through_a_10_nm_film_percent": 37, "width_of_hyperbolic_range_eV": 0.0, "absorption_of_a_small_sphere_in_water_um2_per_um3": {"400 to 700 nm": 25, "700 to 1350 nm": 4.8}, "mean_interband_ε2_from_800_to_2500_nm": 44}, "ground_state": {"method": "r²SCAN", "program": "dft", "energy_above_hull_meV_per_atom": 111, "magnetic_order": "none"}, "notes_on_the_results": {"notes": ["The free electrons' plasma energy is 3.95 eV (4.6 across c and 2.1 along c). The plasmon is given for light polarised across c, where the crystal conducts best. That polarisation's ε₁ first rises through zero at 3.35 eV, but with an ε₂ of 7.4 that is too damped to count as a plasmon. The lowest zero that is sharp, or has little loss, is the plasmon at 12.51 eV.", "Up to 8 eV, the mean ε₂ of the transitions between bands has a local peak of 9.5 at 3.3 eV. For light polarised across c, the ε₂ of the transitions between bands is already over 1 at 0.3 eV, the lowest energy that is looked at, so no onset is given. A clear window, in which it stays under 1 just above the plasmon, is looked for only where the plasmon lies under 5 eV.", "At 633 nm, depending on the polarisation, it reflects 67% across c and 58% along c, a contrast of 9 points.", "The absorption of a small sphere of it in water has no strong, clear peak between 0.5 and 5 eV, but rises to 61 μm² per μm³ by 5 eV. The sphere's plasmon needs ε₁ near −3.5 and a small ε₂.", "From 2.49 eV to 3.35 eV, ε₁ is negative for one polarisation and positive for another, and that is the widest of several such stretches. But to count as hyperbolic it has to be larger in size than ε₂ in both, and no such range is 0.05 eV wide. Within that stretch it comes nearest at 2.67 eV, where ε is −2.3 + 6.9i across c and 2.7 + 8.0i along c."]}, "run_times": {"this_property": ["r²SCAN single point with independent-particle optics (10 atoms, 294 k-points, 147-point k-mesh for the optics, 182 bands, k·p interpolation between the k-points): 2.7 min on 4 vCPUs (Intel Xeon)."]}}